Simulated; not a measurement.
{"formula": "Sc2Nb3Si3", "space_group": "Amm2", "property": "orbital make-up of the electronic states", "method": {"name": "r²SCAN, with Löwdin's projections of the states", "program": "our DFT code", "known_error": "In our tests on 61 crystals, our DFT code and VASP agreed within 0.05 eV on a centre and 1 point on a share nine times in ten, but another choice of orbitals often changes a share by 10 to 60% of itself, and typically moves a centre by 0.1 eV, or by 0.3 for an early metal's d and 0.7 for a metal's p."}, "notes": ["Our DFT code projects the states on free atoms' orbitals, made orthogonal by Löwdin's method, and our own script averages over energy, so counts and shares are approximate.", "A shell's centre is the mean energy of the middle 80% of its filled states, over all its element's atoms, and its marks are the means around their 10% and 90% points. Its count includes its share of the bonds, so a formally empty shell has one too.", "Energies are from the Fermi level, and states are counted down to −17 eV. A shell may have gaps between its marks, so its centre is a mean and needn't be a level. Weight in a distant band can pull a mark far out, and the centre too.", "Densities of states are of both spins, and are converged to about 5%, except beside narrow peaks and in dips. Those at the Fermi level are averaged over about 0.1 eV, so beside a steep edge they take in its tail.", "The rest of the states lies in shells that aren't named, such as most elements' outer s, or in no orbital, as between the atoms. Most metals' empty p shells aren't projected on, so their neighbours' counts and shares take in part of that weight.", "The d shell of Sc is wide enough to take in part of the neighbours' states, so its weight in the filled states and at the Fermi level can be too high."], "structure": {"cell": {"a": 5.346, "b": 13.473, "c": 7.69}, "sites": [["Sc", "2a", 0, 0, 0], ["Sc", "2b", 0.5, 0, 0.4932], ["Sc", "4d", 0, 0.1256, 0.3691], ["Nb", "4e", 0.5, 0.1321, 0.111], ["Nb", "8f", 0.2496, 0.1668, 0.7438], ["Si", "2a", 0, 0, 0.6405], ["Si", "2b", 0.5, 0, 0.8554], ["Si", "4d", 0, 0.197, 0.0459], ["Si", "4e", 0.5, 0.1957, 0.438]], "relaxed_in": "r²SCAN", "starting_structure": "a calculated one from the Materials Project"}, "values": {"filled_shells": {"Sc 3d": {"electrons_per_atom": 1.9, "centre_eV": -1.75, "lower_mark_eV": -5.5, "upper_mark_eV": -0.4}, "Nb 4d": {"electrons_per_atom": 4.4, "centre_eV": -2.32, "lower_mark_eV": -5.7, "upper_mark_eV": -0.7}, "Si 3p": {"electrons_per_atom": 3.0, "centre_eV": -3.07, "lower_mark_eV": -5.1, "upper_mark_eV": -1.4}}, "states_at_the_fermi_level_per_eV_per_atom": 0.39, "mean_states_per_eV_per_atom_in_ranges_from_the_fermi_level": {"−1.5 to 0 eV": 0.67, "−0.3 to 0 eV": 0.41, "0 to 0.3 eV": 0.6, "0 to 1.5 eV": 0.64}, "shares_at_the_fermi_level_percent": {"Nb 4d": 60, "Sc 3d": 25, "Si 3p": 7, "the rest": 8}, "states_at_the_fermi_level_per_eV_per_atom_of_its_element": {"Sc 3d": 0.39, "Nb 4d": 0.62, "Si 3p": 0.069}}, "ground_state": {"method": "r²SCAN", "program": "our DFT code", "energy_above_hull_meV_per_atom": 25, "magnetic_order": "none"}, "notes_on_the_results": {"notes": ["Within 1.5 eV of the Fermi level the density of states, per eV and atom and averaged over about 0.1 eV, is highest (1.14) at the lower end of that range. Within 1.5 eV of the Fermi level it is lowest (0.35) at −0.05 eV."]}, "run_times": {"this_property": ["Our DFT code, r²SCAN single point with density of states (16 atoms, 252 k-points, 1,200-point k-mesh for the density of states): 76 s on 16 vCPUs (AMD EPYC)."]}}